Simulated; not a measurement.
{"formula": "Cu2Au6Ge", "space_group": "C2/m", "property": "band gap", "method": {"name": "HSE06, without phonons or spin–orbit coupling", "program": "dft", "known_error": "In our tests HSE06 closed several narrow gaps, of up to 0.3 eV, and an optical one of 0.75 eV. A zero can also be false where the real crystal has a lower symmetry."}, "structure": {"cell": {"a": 8.79, "b": 4.136, "c": 8.35, "beta": 105.27}, "sites": [["Cu", "4i", 0.3227, 0, 0.7656], ["Au", "4i", 0.002, 0, 0.3209], ["Au", "4i", 0.3331, 0, 0.443], ["Au", "4i", 0.3387, 0, 0.1007], ["Ge", "2a", 0, 0, 0]], "relaxed_in": "r²SCAN", "starting_structure": "a calculated one from the Alexandria database"}, "values": {"band_gap_eV": 0.0, "band_gap_with_spin_orbit_eV": null}, "ground_state": {"method": "r²SCAN", "program": "dft", "energy_above_hull_meV_per_atom": 77, "band_gap_eV": 0.0, "band_gap_with_spin_orbit_eV": 0.0, "magnetic_order": "none"}, "notes_on_the_results": {"notes": ["HSE06 with spin–orbit coupling wasn't run, since so plain a metal would have no gap with it either."]}, "run_times": {"this_property": ["HSE06 single point with band energies (9 atoms, 108 k-points, bands at 7 k-points): 51 s on 16 vCPUs (Intel Xeon)."]}}